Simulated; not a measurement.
{"formula": "MoP2", "space_group": "Cmc2_1", "property": "vacancy", "of": {"defect": "P vacancy", "site": ["P", "4a", 0, 0.2995, 0.1967], "charge": 0}, "method": {"name": "r²SCAN supercell, relaxed in a fixed cell", "program": "dft", "known_error": "In 25 pure metals the vacancy's energy was 0.3 eV from the measured one on average and up to 1.1 eV off; no alloy or metallic compound was checked, and of magnetic compounds only two oxides, whose O vacancies were 0.3 and 0.9 eV too high."}, "notes": ["It is in a supercell of 60 atoms that repeats every 10.0 Å.", "In the compound the chemical potential of P is at most its element's, and wherever it is lower, the vacancy costs less by as much.", "An element's sites are numbered in the order in which the structure lists them."], "caution": "The crystal's structure or ground state is in some doubt; see the notes after the results.", "values": {"formation_energy_with_its_atom_put_in_its_element_eV": 3.11, "the_same_with_no_atom_moved_eV": 3.48, "element_as": "black P (space group Cmce; measured enthalpies usually start from red P or else from white P, which lies higher)", "change_of_net_moment_muB": 0.0}, "structure": {"cell": {"a": 3.162, "b": 11.197, "c": 5.001}, "sites": [["Mo", "4a", 0, 0.0934, 0], ["P", "4a", 0, 0.2995, 0.1967], ["P", "4a", 0, 0.4311, 0.8808]], "relaxed_in": "r²SCAN", "starting_structure": "a calculated one from the Materials Project"}, "ground_state": {"method": "r²SCAN", "program": "dft", "energy_above_hull_meV_per_atom": 0, "magnetic_order": "none"}, "notes_on_the_results": {"notes": ["Of the sites that DFT relaxed, the cheapest is P1.", "Relaxing moves the nearest atoms: 1 P by 0.29 Å inwards; 3 Mo by 0.05 Å outwards on average.", "A learned potential (PET-OMat) gave DFT its first guesses, and found no other low minimum by pushing the atoms around this vacancy. From the undistorted crystal, DFT reached the same energy. Also relaxed: P2, 0.24 eV higher (its largest move is P's 0.20 Å). That comparison is only on the relaxation's coarser k-points.", "The remaining notes are on the crystal's structure and ground state.", "Learned potentials relaxed some other structures of this formula and put them higher, and DFT didn't calculate them, so one may still be lower."]}, "run_times": {"this_property": ["The learned potential PET-OMat, relaxations of a supercell with a vacancy (59 atoms, 2 defect positions): 25 s on 16 vCPUs (AMD EPYC).", "r²SCAN relaxation in a fixed cell, 4 runs (3×3×3 k-mesh): from 31 s (59 atoms, 5 steps) to 51 s (59 atoms, 7 steps) on 16 vCPUs (AMD EPYC), summing to 2.7 min.", "r²SCAN single point, 9 runs (59 atoms): from 22 s (3×3×3 k-mesh) to 96 s (180 k-points) on 16 vCPUs (AMD EPYC), summing to 8.4 min.", "r²SCAN single point, 2 runs (6 atoms): 6 s (270 k-points) and 17 s (1,800 k-points) on 4 vCPUs (AMD EPYC).", "Together these used 3.1 vCPU-hours.", "Its runs, timed or not, include those on the perfect crystal, but not any shared ones behind its element's energy."]}}